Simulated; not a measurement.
{"formula": "AcAgCr2O8", "space_group": "P-3m1", "property": "relaxed structure and formation energy", "method": {"name": "r²SCAN", "program": "dft", "known_error": "On oxides and halides in our tests, it missed measured formation enthalpies by 0.07 eV per atom and volumes by 1% on average."}, "notes": ["A learned potential took the relaxation's first steps, and DFT finished it. No distortion of lower symmetry was looked for, except any that an order of spins or orbitals brings, so the crystal may be unstable against one.", "The values with spin–orbit coupling rest on a further run, with no atom moved. All the others leave it out.", "The hull is built from a list of measured and predicted phases of these elements, in the same method. Most of those were relaxed by a learned potential and then loosely by DFT, which in a few left the potential's cell as it was.", "In our tests the cohesive energies of 22 transition metals missed by 0.4 eV per atom on average, and a compound carries its elements' errors in proportion.", "A label such as O1 counts that element's sites, in the structure's order.", "Our list of phases has no other structure of this formula, so none was compared.", "Actinium has no stable isotope, so this crystal is radioactive.", "The gap in r²SCAN is typically 20 to 30% too narrow, by our tests."], "structure": {"cell": {"a": 5.538, "c": 7.443}, "sites": [["Ag", "1a", 0, 0, 0], ["Cr", "2d", "1/3", "2/3", 0.2972], ["Ac", "1b", 0, 0, 0.5], ["O", "2d", "1/3", "2/3", 0.517], ["O", "6i", 0.1699, 0.8301, 0.2307]], "relaxed_in": "r²SCAN", "before_relaxation": {"source": "a calculated one from the Alexandria database", "space_group": "P-3m1", "cell": {"a": 5.641, "c": 7.458}, "sites": [["Ag", "1a", 0, 0, 0], ["Cr", "2d", "1/3", "2/3", 0.2999], ["Ac", "1b", 0, 0, 0.5], ["O", "2d", "1/3", "2/3", 0.5217], ["O", "6i", 0.1697, 0.8303, 0.2337]]}}, "values": {"formation_energy_eV_per_atom": -2.106, "energy_above_hull_meV_per_atom": 14, "cohesive_energy_eV_per_atom": 5.11, "band_gap_eV": 1.94, "gap_is_direct": false, "least_direct_gap_eV": 1.96, "density_g_per_cm3": 4.76, "volume_Å3_per_atom": 16.47, "magnetic_order": "none", "formation_energy_with_spin_orbit_eV_per_atom": -2.104, "band_gap_with_spin_orbit_eV": 1.86, "least_direct_gap_with_spin_orbit_eV": 1.93, "dimensions_of_bonding": 3, "is_polar": false, "nearest_neighbours_Å": {"Cr–O": 1.64, "Ag–O": 2.37, "Ac–O": 2.58}, "neighbours": {"Ag": "6 O at 2.37 Å", "Cr": "4 O at 1.64 Å [CrO₄ tetrahedron]", "Ac": "12 O (6 at 2.58 and 6 at 3.20 Å)", "O1": "1 Cr at 1.64 Å and 3 Ac at 3.20 Å", "O2": "1 Cr at 1.64 Å, 1 Ag at 2.37 Å and 1 Ac at 2.58 Å"}, "shortest_distances_of_other_pairs_Å": {"Cr–Ac": 3.54, "Ag–Ac": 3.72, "Ag–Cr": 3.89}, "lowest_mixture_of_other_formulas": [{"formula": "Ac2Cr3O12", "space_group": "Fddd", "share_of_atoms": 0.708, "formation_energy_eV_per_atom": -2.511, "structure_is_by_analogy": true}, {"formula": "Ag2CrO4", "space_group": "Pnma", "share_of_atoms": 0.292, "formation_energy_eV_per_atom": -1.17, "structure_is_from": "the Materials Project"}], "energy_above_that_mixture_meV_per_atom": 14}, "notes_on_the_results": {"notes": ["Through its 6 O, Ag shares faces with 2 Ac, and corners with 6 Cr. Through its 4 O, Cr shares edges with 3 Ac, and corners with 3 Ag. Through its 12 O, Ac shares faces with 2 Ag, and edges with 6 Cr and 6 Ac.", "The formation energy is relative to fcc Ag, antiferromagnetic bcc Cr, fcc Ac and O₂ molecules.", "No moments survive from a start with parallel spins.", "The band gap is indirect, from Γ to L. The least direct gap lies at L."]}, "run_times": {"relaxation_and_ground_state": ["The learned potential PET-OMat, first guess at the structure, which DFT may not use (12 atoms): 8 s on 4 vCPUs (Intel Xeon).", "r²SCAN single point, 3 runs (12 atoms): from 10 s (36 k-points) to 42 s (48 k-points, spin-polarised) on 4 vCPUs (Intel Xeon), summing to 72 s.", "r²SCAN relaxation (12 atoms, 48 k-points, 6 steps): 41 s on 4 vCPUs (Intel Xeon).", "r²SCAN single point with band energies, 2 runs (12 atoms, 48 k-points): 14 s (bands at 39 k-points) and 19 s (bands at 17 k-points) on 4 vCPUs (Intel Xeon).", "r²SCAN+SOC single point with band energies (12 atoms, 36 k-points, bands at 8 k-points): 1.8 min on 4 vCPUs (Intel Xeon).", "Together these used 17 vCPU-minutes."]}}